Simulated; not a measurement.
{"formula": "Y2VO4(AsO4)", "space_group": "I-4m2", "property": "Pockels effect", "method": {"name": "r²SCAN perturbation theory for χ⁽²⁾, the Raman tensors, the Born charges and the vibrations at Γ, in a clamped cell at 0 K and at low optical frequency", "program": "The DFT code, with our own scripts for combining those by Veithen, Gonze and Ghosez's formula", "known_error": "In our tests on ten bulk crystals with gaps over 1.5 eV in r²SCAN, a main entry was typically 16% from the measured one and 0.6 to 1.3 times it, but three or four times off against films of AlN and GaN, and other entries were rougher."}, "notes": ["r is in Voigt's notation, with x, y and z along a, b and c. Symmetry gives the entries that aren't listed, and all change sign in the inverted crystal.", "Each largest value is over all polarisations of the light and directions of the field. The field's sense, which isn't given, is the one that makes r positive, and its parts' signs follow that.", "A field E changes the refractive index n by −n³rE/2.", "The remaining notes are on the crystal's structure and ground state.", "In our tests on thirteen oxides of pentavalent V, the gap in r²SCAN was from 13% narrower than the measured one to 30% wider, and more often wider."], "structure": {"cell": {"a": 7.099, "c": 6.291}, "sites": [["Y", "2a", 0, 0, 0], ["Y", "2c", 0, 0.5, 0.25], ["V", "2b", 0, 0, 0.5], ["As", "2d", 0, 0.5, 0.75], ["O", "8i", 0.1837, 0, 0.6747], ["O", "8i", 0.3187, 0, 0.0765]], "relaxed_in": "r²SCAN", "starting_structure": "a calculated one, made by putting other elements into a structure from the Materials Project or the Crystallography Open Database and relaxing it with the learned potential PET-OMat"}, "values": {"largest_r_pm_per_V": 1.1, "largest_n3r_pm_per_V": 7.02, "largest_n3r_over_the_permittivity_along_the_field_pm_per_V": 0.56, "of_the_largest_r": {"light_polarised": "along a", "field": "along c", "electrons_part_pm_per_V": 0.35, "ions_part_pm_per_V": 0.75, "clamped_permittivity_along_the_field": 12.5, "vibrations_that_give_most": [{"frequency_cm-1": 248, "part_pm_per_V": 0.78, "kinetic_energy": "49% on Y and 42% on O"}, {"frequency_cm-1": 829, "part_pm_per_V": -0.58, "kinetic_energy": "65% on O and 32% on V"}, {"frequency_cm-1": 161, "part_pm_per_V": 0.37, "kinetic_energy": "80% on Y"}]}, "r_pm_per_V": {"r13": -1.1, "r51": 0.02}, "electrons_parts_pm_per_V": {"r13": -0.35, "r51": -0.3}, "ions_parts_pm_per_V": {"r13": -0.75, "r51": 0.32}, "refractive_indices_for_light_polarised": {"across c": 1.854, "along c": 2.014}}, "ground_state": {"method": "r²SCAN", "program": "dft", "energy_above_hull_meV_per_atom": 0, "magnetic_order": "none"}, "notes_on_the_results": {"notes": ["The electrons' response keeps r²SCAN's own gap, which is about 3.8 eV on its k-mesh, though a mesh can miss the band edges. The cell is clamped, as above its acoustic resonances, so the part that a piezoelectric strain adds is left out.", "The product n³r is largest for about the same light and field as r.", "The ratio of n³r to the clamped permittivity along the field is largest for about the same light and field as r."]}, "run_times": {"this_property": ["r²SCAN DFPT Raman tensors and χ⁽²⁾ with their ground state (12 atoms, 3×3×3 k-mesh, further k-points of its own for the field's response): 27 s on 16 vCPUs (AMD EPYC).", "r²SCAN DFPT Γ-point phonons, permittivity and Born charges with their ground state (12 atoms, 4×4×4 k-mesh, further k-points of its own for the field's response): 21 s on 16 vCPUs (AMD EPYC).", "Together these used 13 vCPU-minutes."]}}